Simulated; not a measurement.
{"formula": "Rb2TlPbF6", "space_group": "C2", "property": "band gap", "method": {"name": "HSE06, without phonons or spin–orbit coupling", "program": "dft", "known_error": "We have no test on such magnets, and in our tests on 44 magnetic insulators of 3d metals HSE06 missed the measured gap by 0.7 eV on average."}, "notes": ["Whether the gap is direct is judged in the zone of the magnetic cell, which is twice as large as the crystal's primitive cell and folds its bands.", "Spin–orbit coupling, which is left out, may narrow or close this gap.", "In our tests on 186 insulators with lead, it took 0.3 eV off the gap in the median, and up to 1.4.", "HSE06 with spin–orbit coupling isn't set up here for magnets.", "The remaining notes are on the crystal's structure and ground state.", "r²SCAN can choose the wrong magnetic order, or give one to a crystal that really has none."], "values": {"band_gap_eV": 0.82, "gap_type": "indirect", "least_direct_gap_eV": 1.17, "band_gap_with_spin_orbit_eV": null, "sizes_of_the_largest_moments_within_atomic_spheres_μB": {"Tl": 0.23}}, "structure": {"cell": {"a": 11.354, "b": 6.592, "c": 6.683, "beta": 125.61}, "sites": [["Rb", "4c", 0.2486, 0, 0.2353], ["Tl", "2a", 0, 0.5122, 0], ["Pb", "2b", 0, 0.0118, 0.5], ["F", "4c", 0.0532, 0.257, 0.8068], ["F", "4c", 0.0555, 0.7573, 0.8029], ["F", "4c", 0.2508, 0.0514, 0.6554]], "relaxed_in": "r²SCAN", "starting_structure": "a calculated one from the Alexandria database"}, "ground_state": {"method": "r²SCAN", "program": "dft", "energy_above_hull_meV_per_atom": 95, "band_gap_eV": 0.06, "band_gap_with_spin_orbit_eV": 0.0, "magnetic_order": "antiferromagnetic"}, "run_times": {"this_property": ["HSE06 single point with band energies, 4 runs (20 atoms, 24 k-points, spin-polarised): from 90 s (bands at 5 k-points) to 2.4 min (bands at 6 k-points) on 16 vCPUs (Intel Xeon), summing to 7.6 min."]}}